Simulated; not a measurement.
{"material": "Ag(111) on Ga₂O₃(0001) (corundum structure)", "family": "metal films on oxides and halides", "design": {"metal": "Ag(111)", "substrate": "alpha-Ga2O3(0001)"}, "interface": "Ag(111) on Ga₂O₃(0001) (corundum structure)", "metal_structure": "fcc", "model": "A clean film on a clean face, at 0 K. It is strained to a common cell with at least six of its atoms to a layer, and never to a smaller one or a multiple of that, even where the two lattices match, so it usually meets the face at many different sites. The work of adhesion is the work to part them, or twice the metal's surface energy if that is less. The contact angle follows from it by the Young–Dupré equation.", "method": "r²SCAN+rVV10 with PAW at 450 eV, in the DFT code. The learned potential PET-MAD searched for the face's reconstruction and the film's placing, and DFT relaxed the lowest that it found, with the ceramic's lower half held and the film's outer layers rigid. There is no dipole correction. Each material's crystal and surface energy, and an insulator's band edges, were calculated once beforehand, and aren't among this design's timed runs.", "check_against_measurements": {"summary": "The work of adhesion was compared with published wetting, mostly read at second hand (Harding 1970, Ogino 1973, Li 1992, Gladkikh 2015, and others). Nearly all is of liquid drops, whose works were divided by 0.78, the median ratio of the liquids' measured tensions to the calculated surface energies. On 46 pairs, changes were 0.73 J/m² off, against 0.84 for predicting none, but changes of substrate alone were no better than predicting none, and Fe, Co and Ni on silica came out about 1 J/m² too low. So the least change is supported only for a change of metal. A single contact angle, fitted to all pairs, does better, at 0.60. Pairs that reacted in the laboratory were left out, though some are allowed here, such as Ti on MgO. The angle was not scored, and the height and the barrier are unchecked. Three pairs that were found later, on Y₂O₃ and BaTiO₃, were missed by 0.4 to 0.6 J/m², and leave those figures nearly as they are. Only 16 of the listed crystals were compared, so the rest are unchecked, as are films of Sb, Bi and compounds.", "properties": {"work of adhesion": {"bar": "missed, with an error in a change of 0.73 J/m² where at most 0.45 was allowed, and 73% of signs right where 80% were needed", "least_change_taken_as_resolved": "0.8 J/m²"}}, "failed": {"a work of adhesion's change between two substrates": "an error in a change of 0.68 J/m², against a bar of 0.45 and 0.60 for predicting no change"}}, "known_limit": "The work to part is the strained film's, while the metal's surface energy is the unstrained one. The contact angle, the cap on the work of adhesion and any interface energy therefore mix the two, and may be biased where the strain changes the film's area by over 5%, as it does in this cell. The size of that bias wasn't calculated.", "work_of_adhesion_J_per_m2": 1.02, "work_to_part_J_per_m2": 1.02, "work_to_part_before_sides_relax_J_per_m2": 1.37, "work_to_part_by_PET_MAD_J_per_m2": 0.64, "given_back_as_sides_relax_J_per_m2": {"film": 0.08, "ceramic": 0.27}, "contact_angle_degrees": 100, "metal_surface_energy_J_per_m2": 1.24, "ceramic_surface_energy_mean_of_both_faces_J_per_m2": 1.48, "first_layer_above_highest_ceramic_atom_angstrom": 2.2, "first_layer_to_nearest_ceramic_atom": {"Ag–Ga": {"least_angstrom": 2.58, "mean_angstrom": 2.89, "film_atoms": 13, "film_atoms_near_the_least": 6, "near_means_within_angstrom": 0.35}, "Ag–O": {"least_angstrom": 2.52, "mean_angstrom": 2.86, "film_atoms": 13, "film_atoms_near_the_least": 9, "near_means_within_angstrom": 0.35}}, "in_the_top_angstrom_of_a_cell_of_the_bare_face": "2 Ga and 3 O", "area_angstrom2": 85.7, "film_principal_strains": [-0.0425, -0.0425], "angle_as_laid_between_film_shortest_in_plane_bond_and_face_shortest_repeat_degrees": 13.9, "k_mesh": [3, 3, 1], "electron_barrier_with_HSE06_edges_eV": 2.14, "ceramic_HSE06_gap_on_its_mesh_eV": 4.76, "barrier_range_over_the_middle_atoms_eV": 0.21, "barrier_definition": "The bulk's HSE06 conduction edge, lined up on the electrostatic potential at the slab's middle atoms, less the slab's r²SCAN+rVV10 Fermi level. The range is the span of those atoms' line-ups. That span is between single sites of a thin, relaxed slab, and isn't the mean's error. In 173 test designs the innermost atoms alone moved the mean by at most about 0.25 eV.", "bulk_HSE06_and_r2SCAN_edges_seconds_on_16_CPUs": 32, "structure_relaxed_by_PET_MAD": {"cell_angstrom": [[9.949, 0.0, 0.0], [-4.974, 8.616, 0.0], [0.0, 0.0, 27.884]], "elements": ["Ga", "Ga", "Ga", "Ga", "O", "O", "O", "O", "O", "O", "O", "O", "O", "O", "O", "O", "Ga", "Ga", "Ga", "Ga", "Ga", "Ga", "Ga", "Ga", "O", "O", "O", "O", "O", "O", "O", "O", "O", "O", "O", "O", "Ga", "Ga", "Ga", "Ga", "Ga", "Ga", "Ga", "Ga", "O", "O", "O", "O", "O", "O", "O", "O", "O", "O", "O", "O", "Ga", "Ga", "Ga", "Ga", "Ga", "Ga", "Ga", "Ga", "O", "O", "O", "O", "O", "O", "O", "O", "O", "O", "O", "O", "Ga", "Ga", "Ga", "Ga", "Ag", "Ag", "Ag", "Ag", "Ag", "Ag", "Ag", "Ag", "Ag", "Ag", "Ag", "Ag", "Ag", "Ag", "Ag", "Ag", "Ag", "Ag", "Ag", "Ag", "Ag", "Ag", "Ag", "Ag", "Ag", "Ag", "Ag", "Ag", "Ag", "Ag", "Ag", "Ag", "Ag", "Ag", "Ag", "Ag", "Ag", "Ag", "Ag", "Ag", "Ag", "Ag", "Ag", "Ag", "Ag", "Ag", "Ag", "Ag", "Ag", "Ag", "Ag", "Ag"], "positions_angstrom": [[-0.002, 2.869, 5.5], [-2.49, 7.177, 5.5], [4.972, 2.869, 5.5], [2.485, 7.177, 5.5], [4.035, 1.371, 5.609], [1.548, 5.679, 5.609], [9.01, 1.371, 5.609], [6.523, 5.679, 5.609], [1.764, 2.808, 5.609], [-0.723, 7.116, 5.609], [6.739, 2.808, 5.609], [4.252, 7.116, 5.609], [1.656, 0.123, 5.609], [-0.831, 4.431, 5.609], [6.63, 0.123, 5.609], [4.143, 4.431, 5.609], [4.973, 8.614, 6.5], [7.46, 4.306, 6.5], [-0.002, 8.614, 6.5], [2.485, 4.306, 6.5], [2.486, 1.434, 6.855], [-0.002, 5.742, 6.855], [7.46, 1.434, 6.855], [4.973, 5.742, 6.855], [3.435, 0.001, 7.846], [0.948, 4.309, 7.846], [8.409, 0.001, 7.846], [5.922, 4.309, 7.846], [8.228, 2.973, 7.846], [5.741, 7.281, 7.846], [3.254, 2.973, 7.846], [0.767, 7.281, 7.846], [0.77, 1.33, 7.846], [-1.717, 5.638, 7.846], [5.744, 1.33, 7.846], [3.257, 5.638, 7.846], [-0.0, 2.872, 8.686], [-2.487, 7.18, 8.686], [4.974, 2.872, 8.686], [2.487, 7.18, 8.686], [-0.001, -0.004, 9.263], [-2.495, 4.305, 9.261], [4.978, 0.002, 9.26], [2.489, 4.299, 9.26], [1.54, 2.86, 10.131], [-0.96, 7.174, 10.101], [6.511, 2.863, 10.124], [4.027, 7.175, 10.14], [-0.761, 4.19, 10.101], [-3.258, 8.506, 10.138], [4.208, 4.197, 10.125], [1.724, 8.511, 10.132], [-0.77, 1.534, 10.137], [-3.264, 5.848, 10.13], [4.204, 1.538, 10.126], [1.721, 5.854, 10.102], [2.493, 1.424, 11.1], [-0.001, 5.739, 11.012], [7.464, 1.436, 11.1], [4.968, 5.733, 11.102], [0.003, 2.867, 11.448], [-2.486, 7.169, 11.45], [4.976, 2.862, 11.442], [2.484, 7.17, 11.452], [0.939, 1.496, 12.39], [-1.543, 5.776, 12.334], [5.919, 1.507, 12.387], [3.403, 5.794, 12.377], [3.22, 0.037, 12.375], [0.737, 4.375, 12.34], [8.175, 0.051, 12.397], [5.676, 4.358, 12.38], [3.332, 2.718, 12.388], [0.809, 7.046, 12.34], [8.3, 2.757, 12.375], [5.809, 7.039, 12.398], [4.976, 8.609, 12.75], [7.441, 4.302, 12.82], [0.012, 8.617, 12.814], [2.499, 4.277, 12.817], [4.626, 4.332, 14.962], [1.89, 3.709, 15.297], [-0.766, 3.02, 15.04], [6.498, 2.298, 14.917], [2.656, 6.299, 15.068], [-0.004, 5.663, 14.32], [7.323, 4.973, 15.317], [0.733, 8.263, 15.296], [-1.892, 7.623, 15.072], [5.394, 6.969, 15.035], [3.792, 1.694, 14.932], [-3.844, 9.653, 15.088], [3.427, 8.932, 15.061], [6.116, 3.845, 17.568], [3.456, 3.195, 17.565], [0.757, 2.524, 17.591], [8.024, 1.872, 17.479], [4.219, 5.839, 17.488], [1.525, 5.212, 17.601], [-1.117, 4.514, 17.598], [2.31, 7.835, 17.59], [-0.399, 7.148, 17.584], [-3.068, 6.524, 17.597], [0.378, 9.836, 17.57], [-2.288, 9.172, 17.503], [4.973, 8.498, 17.544], [7.657, 3.402, 20.031], [4.978, 2.739, 20.031], [2.3, 2.076, 20.031], [-0.379, 1.414, 20.031], [5.744, 5.39, 20.031], [3.065, 4.727, 20.031], [0.387, 4.065, 20.031], [3.831, 7.378, 20.031], [1.152, 6.716, 20.031], [-1.526, 6.053, 20.031], [1.917, 9.367, 20.031], [-0.761, 8.704, 20.031], [-3.44, 8.041, 20.031], [4.596, 4.286, 22.384], [1.917, 3.623, 22.384], [-0.761, 2.96, 22.384], [6.509, 2.297, 22.384], [2.683, 6.274, 22.384], [0.004, 5.611, 22.384], [7.274, 4.948, 22.384], [0.769, 8.262, 22.384], [-1.909, 7.599, 22.384], [5.361, 6.936, 22.384], [3.831, 1.634, 22.384], [-3.822, 9.588, 22.384], [3.448, 8.925, 22.384]]}, "structure_relaxed_by_DFT": {"cell_angstrom": [[9.949, 0.0, 0.0], [-4.974, 8.616, 0.0], [0.0, 0.0, 27.884]], "elements": ["Ga", "Ga", "Ga", "Ga", "O", "O", "O", "O", "O", "O", "O", "O", "O", "O", "O", "O", "Ga", "Ga", "Ga", "Ga", "Ga", "Ga", "Ga", "Ga", "O", "O", "O", "O", "O", "O", "O", "O", "O", "O", "O", "O", "Ga", "Ga", "Ga", "Ga", "Ga", "Ga", "Ga", "Ga", "O", "O", "O", "O", "O", "O", "O", "O", "O", "O", "O", "O", "Ga", "Ga", "Ga", "Ga", "Ga", "Ga", "Ga", "Ga", "O", "O", "O", "O", "O", "O", "O", "O", "O", "O", "O", "O", "Ga", "Ga", "Ga", "Ga", "Ag", "Ag", "Ag", "Ag", "Ag", "Ag", "Ag", "Ag", "Ag", "Ag", "Ag", "Ag", "Ag", "Ag", "Ag", "Ag", "Ag", "Ag", "Ag", "Ag", "Ag", "Ag", "Ag", "Ag", "Ag", "Ag", "Ag", "Ag", "Ag", "Ag", "Ag", "Ag", "Ag", "Ag", "Ag", "Ag", "Ag", "Ag", "Ag", "Ag", "Ag", "Ag", "Ag", "Ag", "Ag", "Ag", "Ag", "Ag", "Ag", "Ag", "Ag", "Ag"], "positions_angstrom": [[-0.002, 2.869, 5.5], [-2.49, 7.177, 5.5], [4.972, 2.869, 5.5], [2.485, 7.177, 5.5], [4.035, 1.371, 5.609], [1.548, 5.679, 5.609], [9.01, 1.371, 5.609], [6.523, 5.679, 5.609], [1.764, 2.808, 5.609], [-0.723, 7.116, 5.609], [6.739, 2.808, 5.609], [4.252, 7.116, 5.609], [1.656, 0.123, 5.609], [-0.831, 4.431, 5.609], [6.63, 0.123, 5.609], [4.143, 4.431, 5.609], [4.973, 8.614, 6.5], [7.46, 4.306, 6.5], [-0.002, 8.614, 6.5], [2.485, 4.306, 6.5], [2.486, 1.434, 6.855], [-0.002, 5.742, 6.855], [7.46, 1.434, 6.855], [4.973, 5.742, 6.855], [3.435, 0.001, 7.846], [0.948, 4.309, 7.846], [8.409, 0.001, 7.846], [5.922, 4.309, 7.846], [8.228, 2.973, 7.846], [5.741, 7.281, 7.846], [3.254, 2.973, 7.846], [0.767, 7.281, 7.846], [0.77, 1.33, 7.846], [-1.717, 5.638, 7.846], [5.744, 1.33, 7.846], [3.257, 5.638, 7.846], [0.0, 2.872, 8.686], [-2.487, 7.18, 8.686], [4.974, 2.872, 8.686], [2.487, 7.18, 8.686], [-0.001, -0.002, 9.267], [-2.492, 4.305, 9.265], [4.976, 0.002, 9.265], [2.489, 4.303, 9.265], [1.539, 2.86, 10.106], [-0.96, 7.169, 10.084], [6.51, 2.863, 10.11], [4.02, 7.173, 10.107], [-0.758, 4.197, 10.086], [-3.251, 8.507, 10.106], [4.212, 4.2, 10.105], [1.724, 8.516, 10.109], [-0.774, 1.543, 10.106], [-3.267, 5.847, 10.109], [4.202, 1.542, 10.108], [1.714, 5.858, 10.084], [2.489, 1.426, 11.085], [-0.0, 5.742, 11.015], [7.466, 1.436, 11.084], [4.965, 5.74, 11.083], [0.007, 2.871, 11.428], [-2.488, 7.168, 11.429], [4.972, 2.865, 11.428], [2.477, 7.179, 11.432], [0.935, 1.493, 12.342], [-1.546, 5.777, 12.315], [5.918, 1.51, 12.368], [3.404, 5.804, 12.337], [3.213, 0.039, 12.339], [0.742, 4.381, 12.315], [8.181, 0.057, 12.346], [5.672, 4.361, 12.363], [3.326, 2.727, 12.357], [0.804, 7.058, 12.318], [8.304, 2.757, 12.343], [5.803, 7.048, 12.348], [4.974, 8.611, 12.75], [7.442, 4.297, 12.788], [-0.002, 8.626, 12.801], [2.505, 4.29, 12.802], [4.622, 4.322, 14.91], [1.889, 3.686, 15.258], [-0.777, 3.013, 15.003], [6.502, 2.296, 14.858], [2.664, 6.28, 15.023], [-0.001, 5.649, 14.364], [7.312, 4.977, 15.276], [0.752, 8.256, 15.262], [-1.885, 7.624, 15.019], [5.394, 6.967, 15.014], [3.807, 1.682, 14.948], [-3.843, 9.643, 15.064], [3.433, 8.923, 15.051], [6.109, 3.85, 17.503], [3.457, 3.195, 17.507], [0.756, 2.527, 17.534], [8.022, 1.878, 17.432], [4.218, 5.841, 17.436], [1.524, 5.221, 17.529], [-1.114, 4.515, 17.53], [2.31, 7.836, 17.535], [-0.405, 7.151, 17.521], [-3.067, 6.529, 17.536], [0.384, 9.844, 17.508], [-2.288, 9.173, 17.458], [4.974, 8.499, 17.486], [7.654, 3.416, 19.936], [4.976, 2.754, 19.936], [2.297, 2.091, 19.936], [-0.382, 1.428, 19.936], [5.741, 5.405, 19.936], [3.062, 4.742, 19.936], [0.384, 4.079, 19.936], [3.828, 7.393, 19.936], [1.149, 6.73, 19.936], [-1.529, 6.068, 19.936], [1.914, 9.381, 19.936], [-0.764, 8.719, 19.936], [-3.443, 8.056, 19.936], [4.593, 4.3, 22.289], [1.914, 3.637, 22.289], [-0.764, 2.974, 22.289], [6.506, 2.312, 22.289], [2.68, 6.288, 22.289], [0.001, 5.626, 22.289], [7.272, 4.963, 22.289], [0.766, 8.277, 22.289], [-1.912, 7.614, 22.289], [5.358, 6.951, 22.289], [3.828, 1.649, 22.289], [-3.825, 9.602, 22.289], [3.445, 8.94, 22.289]]}, "notes_on_the_results": {"warnings": ["The ceramic's top, from which the height is taken, is at its highest Ga, and 0.37 Å above the bare face's. Of the atoms in its outer 1 Å, 4 of 8 Ga have risen by 0.31 to 0.37 Å. The rest have kept their heights within 0.1 Å."]}, "run_times": ["search of a film's placings with PET-MAD (132 atoms): 106 s on 16 vCPUs (AMD EPYC).", "r²SCAN+rVV10 relaxation of a slab, 5 runs (52 to 132 atoms): 78 to 470 s each on 16 vCPUs (AMD EPYC, Intel Xeon).", "r²SCAN+rVV10 levels of a slab (132 atoms): 189 s on 16 vCPUs (AMD EPYC)."]}